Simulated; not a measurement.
{"material": "amorphous Ta₃₇Hf₃₅Ge₂₂W₆ oxide", "nominal_atomic_percent": {"Ge": 6.78, "Hf": 10.79, "O": 69.18, "Ta": 11.4, "W": 1.85}, "how_its_cells_were_made": "The learned potential PET-MAD-S 1.6 cooled 6 melts of about 102 atoms (starting temperature 4300 to 4500 K) at 95 to 99 K/ps, with its pressure corrected to DFT's, to 45% of their starting temperature, and then to 300 K in a few ps. VASP, in r²SCAN+rVV10 without spin, then relaxed each glass's atoms and volume at 0 K. Springs kept the hot anions from pairing. So fast a quench leaves more disorder than a real glass has, and the composition may really crystallise or unmix.", "cell": "Number 5 of 6. One cell's values scatter about the glass's.", "atoms_in_the_cell": {"Ge": 7, "Hf": 11, "O": 69, "Ta": 12, "W": 1}, "structure": {"method": "A learned potential's quench, last relaxed in r²SCAN+rVV10 by our DFT code.", "cubic_cell_side_angstrom": 11.174, "positions_angstrom": {"Ge": [[0.46, 9.2, 7.84], [6.18, 9.3, 6.89], [2.15, 2.02, 0.85], [4.92, 3.36, 4.55], [5.2, 10.26, 9.8], [4.64, 9.46, 1.54], [9.58, 0.58, 7.17]], "Hf": [[10.44, 6.84, 0.13], [0.63, 6.09, 8.17], [2.33, 8.05, 10.74], [3.94, 1.74, 9.09], [4.12, 6.45, 5.92], [7.43, 2.65, 3.26], [10.76, 2.11, 4.86], [10.37, 1.23, 1.97], [5.36, 7.03, 9.08], [8.49, 9.01, 8.89], [1.54, 7.02, 2.76]], "O": [[1.48, 8.96, 9.24], [5.22, 7.94, 2.12], [0.15, 5.71, 1.7], [8.43, 5.65, 5.92], [9.87, 8.03, 9.82], [3.34, 6.89, 4.05], [8.2, 10.28, 10.57], [11.04, 7.64, 7.32], [8.31, 0.06, 6.09], [10.17, 10.32, 1.49], [8.88, 5.45, 0.38], [7.09, 7.76, 9.39], [0.93, 5.67, 4.11], [5.43, 2.5, 7.93], [9.74, 2.36, 6.74], [9.9, 5.4, 8.38], [0.23, 0.51, 3.54], [2.75, 1.68, 2.47], [3.03, 9.32, 0.95], [3.98, 2.02, 5.26], [2.44, 5.87, 7.04], [7.66, 7.94, 4.37], [8.59, 1.18, 0.84], [3.02, 6.38, 1.46], [5.09, 5.21, 0.95], [2.58, 2.61, 7.9], [6.08, 10.05, 5.35], [0.77, 7.98, 0.92], [0.51, 4.29, 7.19], [0.88, 6.28, 10.13], [3.95, 4.44, 5.73], [4.34, 4.34, 3.19], [10.93, 3.04, 2.79], [9.03, 1.57, 3.67], [6.82, 5.9, 2.33], [6.44, 10.08, 8.48], [0.54, 1.48, 0.58], [3.23, 1.34, 10.9], [8.75, 1.03, 8.76], [4.38, 3.72, 9.98], [7.77, 10.23, 2.85], [5.34, 5.49, 7.68], [3.45, 6.35, 9.93], [5.02, 7.96, 7.14], [8.77, 8.11, 1.16], [7.4, 3.19, 10.11], [7.75, 3.84, 7.57], [7.9, 8.76, 6.85], [4.37, 8.62, 9.88], [10.19, 10.22, 8.1], [8.57, 4.34, 3.26], [2.17, 3.77, 0.62], [7.0, 3.24, 1.41], [2.53, 10.96, 4.57], [4.72, 10.59, 2.84], [9.51, 6.52, 3.53], [6.63, 3.81, 4.76], [6.37, 5.44, 10.06], [5.57, 1.87, 3.43], [5.69, 6.3, 4.58], [5.81, 10.01, 0.34], [9.96, 9.59, 4.73], [1.41, 9.6, 6.46], [5.95, 0.89, 10.09], [11.05, 0.47, 6.07], [1.12, 8.73, 3.67], [10.26, 4.1, 5.11], [1.45, 2.81, 5.15], [3.96, 10.99, 8.79]], "Ta": [[9.46, 4.35, 6.9], [7.77, 6.02, 4.19], [4.78, 6.19, 2.77], [6.23, 4.01, 8.59], [7.14, 4.9, 0.63], [0.74, 10.18, 4.75], [7.75, 1.34, 10.29], [3.81, 0.8, 3.72], [10.57, 4.92, 3.27], [3.51, 4.91, 11.16], [8.11, 9.71, 4.82], [2.23, 3.75, 6.5]], "W": [[8.52, 9.83, 1.21]]}}, "density": {"method": "The volume that VASP's r²SCAN+rVV10 gave after the learned potential's quench.", "known_error": "It was 4% from the measured density (root mean square) in 45 oxide glasses and dense films.", "g_per_cm3": 7.06}, "thermal_conductivity": {"method": "Calculated by the harmonic theory of Allen and Feldman, in r²SCAN+rVV10 without spin, by our plane-wave PAW DFT code. That relaxed the cell's atoms again at its volume, to 0.003 eV/Å, and found its force constants by perturbation theory, at 500 eV and Γ. They were interpolated to 4×4×4 wavevectors, with the long-ranged forces of the Born charges. A mode's diffusivity sums its couplings to the others by the heat flux, and we gave that sum's delta function a Gaussian's standard deviation of 1.1 meV, which is four spacings of the lower half of the modes. The modes have Bose–Einstein statistics, and the structure is frozen at every temperature. Anharmonicity, the long free paths of sound waves, any electrons' heat and a film's interfaces are left out.", "known_error": "It usually reads low, and it failed its check on films. For about 55 bulk oxide glasses at room temperature, it gave a median 0.8 of the measured value, and 0.65 to 1.1 for eight in ten. About a quarter of those were measured as diffusivities, which we multiplied by our own heat capacities. For 19 oxide and nitride films the median was 0.8 too, but that range was 0.5 to 1.6, and it predicted the changes between one laboratory's films no better than assuming none. In–Zn and In–Ga–Zn oxides read 0.45 to 0.75, and no oxide of Hf or Zr could be checked. Other temperatures are nearly unchecked, and the cold values can be much lower still, as Si₃N₄'s was at 100 K.", "cautions": ["Some of these results are doubtful; see the notes after them."], "at_300_k_w_per_m_k": 0.645, "along_x_y_and_z_at_300_k_w_per_m_k": [0.627, 0.655, 0.654], "by_temperature_w_per_m_k": {"100 K": 0.347, "150 K": 0.458, "200 K": 0.539, "250 K": 0.599, "300 K": 0.645, "400 K": 0.706, "500 K": 0.742, "600 K": 0.765}, "notes_on_the_results": {"cautions": ["In this cell, some interpolated modes away from Γ are imaginary, and are left out."]}}, "dielectric_response": {"method": "Perturbation theory in r²SCAN+rVV10 by our DFT code, on a shifted 2×2×2 mesh, with the ions' part from the harmonic modes at Γ. One soft mode can dominate that part in a cell.", "known_error": "These weren't themselves checked against measurements. In 356 oxide cells both constants were a median 2% above those of a method in VASP, whose static constant erred by about 25% against measured oxides. That one was 1.6 to 1.8 times too high for five of nine films with much La or Zr, and only 0.4 to 0.6 of the four highest measured constants, those of Nb₂O₅, SrTa₂O₆, LaLuO₃ and a bismuth borate.", "electronic_dielectric_constant": 3.83, "static_dielectric_constant": 17.0, "mean_born_charges_e": {"Ge": 3.83, "Hf": 4.98, "O": -2.27, "Ta": 5.84, "W": 4.86}}, "run_times": ["r²SCAN+rVV10 relaxation, perturbation theory with a field and Allen–Feldman sums in our DFT code (100 atoms): 651 s on 16 vCPUs (AMD EPYC)."]}